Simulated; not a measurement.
{"material": "Cr on c-BN(001)", "family": "contacts to nitride semiconductors", "design": {"semiconductor": "c-BN", "face": "(001)", "contact": "Cr"}, "name": "Cr on c-BN(001)", "semiconductor": "c-BN", "semiconductor_face": "(001)", "contact": "Cr", "contact_structure": "bcc", "contact_space_group": "Im-3m", "spin": "none, so any magnetic order is left out", "terminating_element": null, "segregated_element": null, "method": "Periodic cells of alternating semiconductor and contact, each with two interfaces and its own orientation of the contact, which takes the strain. The learned potential PET-MAD chose each cell's endings and arrangement. Our DFT code then relaxed all but the semiconductor's middle in r²SCAN (PAW, 480 eV). A barrier joins r²SCAN's Fermi level to the bulk's HSE06 band edges through the electrostatic potential in that middle, with spin–orbit coupling in the valence edge. It and the interface energy are means of the cell's two interfaces. The interface energy is against the bulk semiconductor and the strained contact, whose strain energy is the learned potential's, at the chemical potentials given, which are in the middle of any range that is left free, and against the pure element for any added atoms. That with no reservoir has each cell at the potentials that favour it least, of those that the two crystals allow. A relaxation has settled once its forces are under 0.12 eV/Å and the next step promises under 0.03 eV, or once they are under 0.35 eV/Å and two steps have gained under 0.03 eV.", "check_against_measurements": {"summary": "This method failed its comparison with measurements on such contacts. Against published electron barriers of 13 contacts on GaN and AlN, it was 1.16 eV off (root mean square), though studies of n-type and p-type layers differ by more than that among themselves. Within one study, the difference between two contacts was 1.00 eV off, which is worse than the 0.42 eV of predicting none. AlGaN₂, BN, most compounds and interface energies are unchecked. That comparison came before the search was made to favour stoichiometric faces, and a rerun of most of its cases was still worse than predicting none. The calculated gaps of GaN and AlN are 3.15 and 5.61 eV, against a measured 3.43 (Liu et al., MRS Proceedings) and 6.02 (Physical Review B 82, 075208, 2010). So these values are this method's, and aren't known to be a real contact's.", "properties": {}}, "notes": ["every interface is clean and at 0 K; the search lets the outer 3 to 4 Å of each crystal mix, which for a reactive metal can take up most or all of the contact, as that may be only 11 Å thick", "the search is short and can miss the lowest arrangement, and the barriers have no image lowering or band bending", "the k-mesh is shifted to leave out the zone's centre, so states at a band's very edge aren't sampled; a negative barrier means that the Fermi level lies in the band, and its size is rough", "VASP supplied the band edges' small steps from the k-mesh to the true extrema, and the spin–orbit shift", "in choosing the cells, any more or less N than a stoichiometric face has was priced at whichever end of the semiconductor's range of chemical potentials favours it least"], "electron_barrier_eV": 3.23, "hole_barrier_eV": 2.55, "hse06_band_gap_eV": 5.78, "interface_energy_J_per_m2": 4.35, "interface_energy_with_no_reservoir_J_per_m2": 4.35, "values_are": "means over the cells", "cells_without_a_result": 0, "barrier_standard_error_eV": 0.28, "barrier_standard_error_is": "from the difference between a cell's two interfaces", "chemical_potentials_against_the_elements_eV": {"B": -1.32, "N": -1.32, "Cr": 0.0}, "cells": [{"contact_face": "(110)", "contact_strains_percent": [4.3, -1.7], "area_angstrom2": 52.2, "formula": "B72Cr63N72", "electron_barrier_eV": 2.98, "hole_barrier_eV": 2.81, "interface_energy_J_per_m2": 4.35, "rough_electron_barriers_at_the_semiconductors_upper_and_lower_faces_from_the_field_in_its_middle_eV": [2.8, 3.15], "k_mesh": [4, 4, 1], "largest_force_eV_per_angstrom": 0.24, "relaxation_settled": true, "thickest_mixed_layer_angstrom": 0.0, "contact_atoms": 63, "contact_atoms_over_3.6_angstrom_from_the_semiconductors": 36, "structure_from_the_learned_potential": {"lattice_angstrom": [[5.11, 5.11, 0.0], [-5.11, 5.11, 0.0], [-2.118, 0.486, 30.675]], "species": ["Cr", "Cr", "Cr", "Cr", "Cr", "Cr", "Cr", "Cr", "Cr", "Cr", "Cr", "Cr", "Cr", "Cr", "Cr", "Cr", "Cr", "Cr", "N", "N", "N", "N", "B", "B", "B", "B", "B", "B", "B", "B", "N", "N", "N", "N", "N", "N", "N", "N", "B", "B", "B", "B", "B", "B", "B", "B", "N", "N", "N", "N", "N", "N", "N", "N", "B", "B", "B", "B", "B", "B", "B", "B", "N", "N", "N", "N", "N", "N", "N", "N", "B", "B", "B", "B", "B", "B", "B", "B", "N", "N", "N", "N", "N", "N", "N", "N", "B", "B", "B", "B", "B", "B", "B", "B", "N", "N", "N", "N", "N", "N", "N", "N", "B", "B", "B", "B", "B", "B", "B", "B", "N", "N", "N", "N", "N", "N", "N", "N", "B", "B", "B", "B", "B", "B", "B", "B", "N", "N", "N", "N", "N", "N", "N", "N", "B", "B", "B", "B", "B", "B", "B", "B", "N", "N", "N", "N", "N", "N", "N", "N", "B", "B", "B", "B", "B", "B", "B", "B", "N", "N", "N", "N", "Cr", "Cr", "Cr", "Cr", "Cr", "Cr", "Cr", "Cr", "Cr", "Cr", "Cr", "Cr", "Cr", "Cr", "Cr", "Cr", "Cr", "Cr", "Cr", "Cr", "Cr", "Cr", "Cr", "Cr", "Cr", "Cr", "Cr", "Cr", "Cr", "Cr", "Cr", "Cr", "Cr", "Cr", "Cr", "Cr", "Cr", "Cr", "Cr", "Cr", "Cr", "Cr", "Cr", "Cr", "Cr"], "cartesian_positions_angstrom": [[-3.839, 5.185, -11.42], [3.504, 4.617, -11.374], [-2.705, 7.449, -11.358], [-0.462, 1.77, -11.345], [0.128, 8.027, -11.348], [-1.002, 5.774, -11.331], [-2.14, 3.467, -11.316], [1.816, 6.354, -11.264], [0.681, 4.014, -11.258], [-0.092, 10.035, -9.57], [-2.399, 5.494, -9.526], [2.001, 4.226, -9.446], [-0.826, 3.595, -9.335], [3.326, 6.673, -9.32], [0.304, 6.178, -9.31], [-1.301, 7.894, -9.23], [1.46, 8.237, -9.128], [1.087, 2.081, -9.142], [-3.821, 5.103, -8.113], [3.796, 5.083, -8.073], [-1.223, 5.053, -8.056], [1.278, 5.131, -7.98], [0.241, 7.667, -7.246], [2.291, 2.554, -7.251], [2.343, 7.685, -7.205], [0.215, 2.542, -7.197], [5.109, 5.103, -7.205], [-2.535, 5.114, -7.203], [2.546, 5.118, -7.182], [0.021, 5.101, -7.167], [-0.004, 1.275, -6.323], [0.017, 8.928, -6.335], [-2.562, 6.406, -6.347], [2.545, 6.42, -6.312], [-2.556, 3.831, -6.315], [0.019, 6.415, -6.315], [2.53, 3.804, -6.314], [0.011, 3.802, -6.298], [-1.274, 8.915, -5.429], [-1.276, 1.296, -5.418], [-1.275, 6.419, -5.432], [1.282, 1.278, -5.406], [-1.276, 3.812, -5.41], [1.276, 8.948, -5.393], [1.272, 6.396, -5.384], [1.277, 3.82, -5.381], [3.83, 5.107, -4.528], [-1.274, 5.116, -4.528], [-3.835, 5.116, -4.514], [1.272, 5.106, -4.504], [1.276, 7.671, -4.5], [-1.277, 7.664, -4.509], [-1.278, 2.553, -4.506], [1.278, 2.546, -4.499], [5.106, 5.111, -3.612], [-0.003, 2.551, -3.6], [-2.551, 2.559, -3.601], [-2.551, 5.11, -3.613], [2.56, 2.554, -3.606], [2.558, 5.109, -3.612], [-0.007, 5.112, -3.606], [-0.004, 7.669, -3.604], [0.0, 1.278, -2.71], [0.0, 3.832, -2.71], [-2.555, 3.832, -2.71], [-2.555, 6.387, -2.71], [2.555, 3.832, -2.71], [2.555, 6.387, -2.71], [0.0, 6.387, -2.71], [0.0, 8.942, -2.71], [-3.832, 3.832, -1.807], [1.278, 1.278, -1.807], [3.832, 6.387, -1.807], [-1.278, 3.832, -1.807], [-1.278, 6.387, -1.807], [3.832, 3.832, -1.807], [1.278, 3.832, -1.807], [1.278, 6.387, -1.807], [-3.832, 5.11, -0.903], [1.278, 2.555, -0.903], [-1.278, 2.555, -0.903], [-1.278, 5.11, -0.903], [-1.278, 7.665, -0.903], [3.832, 5.11, -0.903], [1.278, 5.11, -0.903], [1.278, 7.665, -0.903], [-2.555, 2.555, 0.0], [-2.555, 5.11, 0.0], [5.11, 5.11, 0.0], [0.0, 2.555, 0.0], [0.0, 5.11, 0.0], [0.0, 7.665, 0.0], [2.555, 2.555, 0.0], [2.555, 5.11, 0.0], [-2.555, 3.832, 0.903], [-2.555, 6.387, 0.903], [0.0, 1.278, 0.903], [0.0, 3.832, 0.903], [0.0, 6.387, 0.903], [0.0, 8.942, 0.903], [2.555, 3.832, 0.903], [2.555, 6.387, 0.903], [3.832, 6.387, 1.807], [-1.278, 3.832, 1.807], [-3.832, 3.832, 1.807], [1.278, 1.278, 1.807], [1.278, 3.832, 1.807], [1.278, 6.387, 1.807], [-1.278, 6.387, 1.807], [3.832, 3.832, 1.807], [-1.278, 2.555, 2.71], [-1.278, 5.11, 2.71], [-3.832, 5.11, 2.71], [1.278, 2.555, 2.71], [1.278, 5.11, 2.71], [1.278, 7.665, 2.71], [-1.278, 7.665, 2.71], [3.832, 5.11, 2.71], [5.109, 5.11, 3.601], [0.001, 2.555, 3.604], [2.556, 7.656, 3.606], [-2.549, 5.103, 3.604], [2.556, 2.552, 3.605], [2.548, 5.112, 3.609], [0.005, 5.111, 3.61], [-0.002, 7.659, 3.597], [0.004, 1.278, 4.491], [-0.003, 8.932, 4.495], [-2.546, 3.826, 4.504], [2.554, 3.831, 4.504], [0.002, 3.84, 4.508], [-2.547, 6.377, 4.509], [0.004, 6.387, 4.518], [2.547, 6.384, 4.522], [-3.828, 3.834, 5.376], [-1.26, 1.268, 5.388], [3.829, 3.832, 5.389], [-1.272, 3.834, 5.396], [1.278, 3.826, 5.399], [1.269, 1.27, 5.391], [-1.26, 6.388, 5.418], [1.264, 6.388, 5.433], [3.847, 5.114, 6.289], [-1.273, 2.56, 6.288], [-3.852, 5.077, 6.285], [1.275, 2.535, 6.308], [-1.262, 7.645, 6.325], [1.276, 7.708, 6.331], [1.263, 5.108, 6.344], [-1.282, 5.108, 6.357], [-2.611, 5.181, 7.159], [-0.007, 2.562, 7.181], [2.567, 7.644, 7.186], [2.592, 5.125, 7.192], [-0.003, 10.033, 7.206], [2.567, 2.575, 7.212], [0.009, 7.893, 7.213], [-0.004, 4.959, 7.228], [2.551, 6.461, 8.048], [2.766, 3.865, 8.066], [0.043, 3.713, 8.084], [-2.763, 6.341, 8.126], [-0.489, 8.856, 9.07], [0.496, 0.816, 9.197], [-1.21, 2.529, 9.224], [-2.829, 4.361, 9.239], [1.102, 7.089, 9.274], [1.591, 3.017, 9.409], [2.779, 5.29, 9.521], [-1.514, 6.495, 9.541], [-0.045, 4.894, 9.532], [0.864, 9.094, 11.268], [4.235, 5.651, 11.271], [2.546, 7.395, 11.314], [-1.434, 4.5, 11.358], [0.262, 2.799, 11.36], [1.422, 5.107, 11.359], [3.118, 3.374, 11.372], [-3.123, 6.23, 11.37], [-0.242, 6.89, 11.406], [2.836, 5.395, 13.341], [1.69, 3.113, 13.346], [0.564, 0.834, 13.343], [1.127, 7.106, 13.324], [-0.018, 4.815, 13.361], [-1.141, 2.532, 13.33], [-0.582, 8.824, 13.341], [-1.706, 6.514, 13.352], [-2.854, 4.248, 13.339], [1.41, 5.109, 15.342], [0.273, 2.832, 15.345], [4.248, 5.674, 15.347], [-0.296, 6.812, 15.346], [-1.428, 4.531, 15.343], [2.546, 7.38, 15.341], [3.114, 3.395, 15.344], [-3.135, 6.238, 15.345], [0.844, 9.072, 15.342], [-0.012, 4.836, 17.358], [-1.144, 2.568, 17.346], [2.831, 5.388, 17.322], [-1.717, 6.507, 17.363], [-2.863, 4.251, 17.345], [1.125, 7.095, 17.348], [1.692, 3.114, 17.346], [0.551, 0.833, 17.334], [-0.587, 8.773, 17.352]]}, "structure_relaxed_in_r2scan": {"lattice_angstrom": [[5.11, 5.11, 0.0], [-5.11, 5.11, 0.0], [-2.13, 0.498, 30.617]], "species": ["Cr", "Cr", "Cr", "Cr", "Cr", "Cr", "Cr", "Cr", "Cr", "Cr", "Cr", "Cr", "Cr", "Cr", "Cr", "Cr", "Cr", "Cr", "N", "N", "N", "N", "B", "B", "B", "B", "B", "B", "B", "B", "N", "N", "N", "N", "N", "N", "N", "N", "B", "B", "B", "B", "B", "B", "B", "B", "N", "N", "N", "N", "N", "N", "N", "N", "B", "B", "B", "B", "B", "B", "B", "B", "N", "N", "N", "N", "N", "N", "N", "N", "B", "B", "B", "B", "B", "B", "B", "B", "N", "N", "N", "N", "N", "N", "N", "N", "B", "B", "B", "B", "B", "B", "B", "B", "N", "N", "N", "N", "N", "N", "N", "N", "B", "B", "B", "B", "B", "B", "B", "B", "N", "N", "N", "N", "N", "N", "N", "N", "B", "B", "B", "B", "B", "B", "B", "B", "N", "N", "N", "N", "N", "N", "N", "N", "B", "B", "B", "B", "B", "B", "B", "B", "N", "N", "N", "N", "N", "N", "N", "N", "B", "B", "B", "B", "B", "B", "B", "B", "N", "N", "N", "N", "Cr", "Cr", "Cr", "Cr", "Cr", "Cr", "Cr", "Cr", "Cr", "Cr", "Cr", "Cr", "Cr", "Cr", "Cr", "Cr", "Cr", "Cr", "Cr", "Cr", "Cr", "Cr", "Cr", "Cr", "Cr", "Cr", "Cr", "Cr", "Cr", "Cr", "Cr", "Cr", "Cr", "Cr", "Cr", "Cr", "Cr", "Cr", "Cr", "Cr", "Cr", "Cr", "Cr", "Cr", "Cr"], "cartesian_positions_angstrom": [[-3.833, 5.199, -11.398], [3.52, 4.625, -11.353], [-2.701, 7.458, -11.341], [-0.458, 1.773, -11.349], [0.127, 8.05, -11.34], [-1.001, 5.795, -11.308], [-2.14, 3.494, -11.322], [1.819, 6.35, -11.261], [0.686, 4.036, -11.264], [-0.078, 10.052, -9.555], [-2.383, 5.528, -9.507], [2.013, 4.206, -9.418], [-0.819, 3.574, -9.311], [3.34, 6.707, -9.313], [0.357, 6.213, -9.278], [-1.315, 7.891, -9.204], [1.45, 8.228, -9.166], [1.08, 2.092, -9.161], [-3.824, 5.106, -8.112], [3.792, 5.129, -8.083], [-1.223, 5.027, -8.063], [1.274, 5.127, -7.98], [-0.007, 7.658, -7.264], [2.542, 2.562, -7.261], [2.418, 7.673, -7.237], [0.151, 2.554, -7.227], [5.097, 5.109, -7.208], [-2.538, 5.1, -7.205], [2.547, 5.132, -7.184], [0.015, 5.09, -7.168], [0.007, 1.293, -6.335], [-0.007, 8.924, -6.337], [-2.554, 6.397, -6.338], [2.555, 6.427, -6.315], [-2.556, 3.812, -6.329], [-0.001, 6.41, -6.308], [2.552, 3.819, -6.31], [0.014, 3.792, -6.304], [-1.283, 8.928, -5.418], [-1.274, 1.302, -5.425], [-1.279, 6.401, -5.422], [1.287, 1.277, -5.416], [-1.271, 3.808, -5.419], [1.271, 8.93, -5.422], [1.274, 6.407, -5.409], [1.287, 3.822, -5.4], [3.83, 5.117, -4.529], [-1.278, 5.105, -4.527], [-3.832, 5.101, -4.526], [1.28, 5.117, -4.518], [1.274, 7.668, -4.502], [-1.279, 7.662, -4.506], [-1.274, 2.554, -4.504], [1.279, 2.549, -4.509], [5.108, 5.11, -3.621], [0.004, 2.553, -3.607], [-2.554, 2.556, -3.608], [-2.554, 5.109, -3.618], [2.554, 2.553, -3.61], [2.556, 5.111, -3.616], [0.001, 5.11, -3.618], [-0.004, 7.667, -3.608], [0.0, 1.278, -2.71], [0.0, 3.832, -2.71], [-2.555, 3.832, -2.71], [-2.555, 6.387, -2.71], [2.555, 3.832, -2.71], [2.555, 6.387, -2.71], [0.0, 6.387, -2.71], [0.0, 8.942, -2.71], [-3.832, 3.832, -1.807], [1.278, 1.278, -1.807], [3.832, 6.387, -1.807], [-1.278, 3.832, -1.807], [-1.278, 6.387, -1.807], [3.832, 3.832, -1.807], [1.278, 3.832, -1.807], [1.278, 6.387, -1.807], [-3.832, 5.11, -0.903], [1.278, 2.555, -0.903], [-1.278, 2.555, -0.903], [-1.278, 5.11, -0.903], [-1.278, 7.665, -0.903], [3.832, 5.11, -0.903], [1.278, 5.11, -0.903], [1.278, 7.665, -0.903], [-2.555, 2.555, 0.0], [-2.555, 5.11, 0.0], [5.11, 5.11, 0.0], [0.0, 2.555, 0.0], [0.0, 5.11, 0.0], [0.0, 7.665, 0.0], [2.555, 2.555, 0.0], [2.555, 5.11, 0.0], [-2.555, 3.832, 0.903], [-2.555, 6.387, 0.903], [0.0, 1.278, 0.903], [0.0, 3.832, 0.903], [0.0, 6.387, 0.903], [0.0, 8.942, 0.903], [2.555, 3.832, 0.903], [2.555, 6.387, 0.903], [3.832, 6.387, 1.807], [-1.278, 3.832, 1.807], [-3.832, 3.832, 1.807], [1.278, 1.278, 1.807], [1.278, 3.832, 1.807], [1.278, 6.387, 1.807], [-1.278, 6.387, 1.807], [3.832, 3.832, 1.807], [-1.278, 2.555, 2.71], [-1.278, 5.11, 2.71], [-3.832, 5.11, 2.71], [1.278, 2.555, 2.71], [1.278, 5.11, 2.71], [1.278, 7.665, 2.71], [-1.278, 7.665, 2.71], [3.832, 5.11, 2.71], [5.108, 5.11, 3.605], [0.001, 2.556, 3.61], [2.554, 7.661, 3.612], [-2.552, 5.111, 3.609], [2.556, 2.552, 3.615], [2.551, 5.112, 3.614], [0.002, 5.112, 3.612], [-0.002, 7.661, 3.61], [0.003, 1.28, 4.505], [-0.006, 8.938, 4.501], [-2.549, 3.833, 4.504], [2.553, 3.833, 4.521], [-0.0, 3.84, 4.515], [-2.548, 6.382, 4.522], [0.002, 6.383, 4.523], [2.547, 6.386, 4.525], [-3.835, 3.833, 5.386], [-1.272, 1.28, 5.405], [3.833, 3.836, 5.41], [-1.276, 3.833, 5.41], [1.273, 3.834, 5.417], [1.276, 1.269, 5.406], [-1.26, 6.383, 5.433], [1.264, 6.392, 5.441], [3.848, 5.126, 6.302], [-1.273, 2.563, 6.297], [-3.853, 5.081, 6.286], [1.283, 2.541, 6.311], [-1.259, 7.645, 6.332], [1.27, 7.703, 6.328], [1.267, 5.113, 6.361], [-1.28, 5.102, 6.361], [-2.612, 5.135, 7.166], [0.0, 2.558, 7.186], [2.554, 7.688, 7.207], [2.595, 5.13, 7.21], [0.001, 10.092, 7.211], [2.577, 2.569, 7.216], [0.011, 7.868, 7.227], [-0.007, 4.988, 7.25], [2.559, 6.478, 8.066], [2.755, 3.857, 8.081], [0.038, 3.717, 8.111], [-2.768, 6.311, 8.129], [-0.453, 8.89, 9.074], [0.49, 0.804, 9.192], [-1.227, 2.538, 9.218], [-2.842, 4.364, 9.266], [1.071, 7.08, 9.269], [1.55, 3.08, 9.397], [2.783, 5.292, 9.558], [-1.547, 6.529, 9.535], [-0.056, 4.93, 9.553], [0.849, 9.108, 11.276], [4.233, 5.668, 11.286], [2.539, 7.41, 11.317], [-1.464, 4.526, 11.354], [0.242, 2.813, 11.349], [1.407, 5.104, 11.362], [3.121, 3.372, 11.387], [-3.116, 6.256, 11.357], [-0.254, 6.897, 11.423], [2.83, 5.411, 13.333], [1.68, 3.13, 13.339], [0.551, 0.859, 13.33], [1.125, 7.118, 13.328], [-0.034, 4.833, 13.348], [-1.154, 2.555, 13.319], [-0.582, 8.844, 13.337], [-1.716, 6.528, 13.342], [-2.875, 4.266, 13.328], [1.398, 5.128, 15.319], [0.264, 2.855, 15.325], [4.24, 5.697, 15.32], [-0.307, 6.831, 15.319], [-1.434, 4.557, 15.31], [2.534, 7.401, 15.323], [3.108, 3.415, 15.313], [-3.144, 6.257, 15.316], [0.842, 9.098, 15.319], [-0.022, 4.85, 17.317], [-1.157, 2.587, 17.304], [2.824, 5.407, 17.281], [-1.719, 6.535, 17.318], [-2.867, 4.282, 17.32], [1.114, 7.116, 17.313], [1.685, 3.135, 17.308], [0.551, 0.866, 17.285], [-0.587, 8.805, 17.31]]}}, {"contact_face": "(211)", "contact_strains_percent": [4.3, -4.2], "area_angstrom2": 39.2, "formula": "B61Cr44N61", "electron_barrier_eV": 3.48, "hole_barrier_eV": 2.3, "interface_energy_J_per_m2": 4.34, "rough_electron_barriers_at_the_semiconductors_upper_and_lower_faces_from_the_field_in_its_middle_eV": [2.95, 4.01], "k_mesh": [6, 4, 1], "largest_force_eV_per_angstrom": 0.296, "relaxation_settled": true, "thickest_mixed_layer_angstrom": 1.4, "contact_atoms": 44, "contact_atoms_over_3.6_angstrom_from_the_semiconductors": 21, "structure_from_the_learned_potential": {"lattice_angstrom": [[5.11, 0.0, 0.0], [0.0, 7.665, 0.0], [0.282, -0.496, 31.414]], "species": ["Cr", "Cr", "Cr", "Cr", "Cr", "Cr", "Cr", "Cr", "Cr", "Cr", "Cr", "Cr", "B", "B", "B", "N", "N", "N", "N", "N", "N", "B", "B", "B", "B", "B", "B", "N", "N", "N", "N", "N", "N", "B", "B", "B", "B", "B", "B", "N", "N", "N", "N", "N", "N", "B", "B", "B", "B", "B", "B", "N", "N", "N", "N", "N", "N", "B", "B", "B", "B", "B", "B", "N", "N", "N", "N", "N", "N", "B", "B", "B", "B", "B", "B", "N", "N", "N", "N", "N", "N", "B", "B", "B", "B", "B", "B", "N", "N", "N", "N", "N", "N", "B", "B", "B", "B", "B", "B", "N", "N", "N", "N", "N", "N", "B", "B", "B", "B", "B", "B", "N", "N", "N", "N", "N", "N", "B", "B", "B", "B", "B", "B", "N", "N", "N", "N", "N", "N", "B", "B", "B", "B", "Cr", "Cr", "Cr", "Cr", "N", "Cr", "Cr", "Cr", "Cr", "Cr", "Cr", "Cr", "Cr", "Cr", "Cr", "Cr", "Cr", "Cr", "Cr", "Cr", "Cr", "Cr", "Cr", "Cr", "Cr", "Cr", "Cr", "Cr", "Cr", "Cr", "Cr", "Cr", "Cr"], "cartesian_positions_angstrom": [[0.754, 0.478, -12.168], [3.265, 0.446, -12.152], [0.712, 4.326, -12.108], [3.277, 4.364, -12.098], [2.48, 2.43, -11.167], [4.971, 2.366, -11.142], [5.093, 6.24, -10.885], [2.469, 6.227, -10.85], [4.179, 0.454, -9.985], [4.12, 4.212, -9.75], [1.321, 3.947, -9.668], [1.367, 1.135, -9.627], [3.525, 2.288, -9.449], [1.336, 6.352, -8.948], [3.72, 6.331, -8.94], [1.261, 2.546, -8.187], [3.842, 7.59, -8.113], [3.805, 2.64, -8.112], [1.296, 7.585, -8.079], [1.284, 5.147, -8.064], [3.83, 5.157, -8.057], [5.109, 2.56, -7.299], [2.521, 2.586, -7.264], [2.566, 0.0, -7.218], [0.006, 7.64, -7.226], [0.006, 5.114, -7.193], [2.549, 5.105, -7.186], [5.098, 1.271, -6.345], [2.549, 1.288, -6.335], [5.105, 3.828, -6.318], [2.535, 3.834, -6.304], [2.56, 6.39, -6.28], [0.0, 6.386, -6.279], [3.826, 1.279, -5.435], [1.269, 1.28, -5.434], [3.828, 3.825, -5.421], [1.264, 3.829, -5.412], [1.278, 6.387, -5.398], [3.832, 6.386, -5.398], [1.274, 2.55, -4.516], [3.83, 2.549, -4.519], [3.832, 5.104, -4.508], [1.278, 0.005, -4.515], [3.832, 0.004, -4.513], [1.274, 5.106, -4.508], [2.554, 0.004, -3.615], [2.555, 2.553, -3.616], [2.553, 5.108, -3.613], [5.11, 0.004, -3.616], [5.107, 2.556, -3.616], [5.11, 5.106, -3.611], [2.555, 1.278, -2.71], [2.555, 3.832, -2.71], [2.555, 6.387, -2.71], [5.11, 1.278, -2.71], [5.11, 3.832, -2.71], [5.11, 6.387, -2.71], [3.832, 6.387, -1.807], [3.832, 1.278, -1.807], [3.832, 3.832, -1.807], [1.278, 6.387, -1.807], [1.278, 1.278, -1.807], [1.278, 3.832, -1.807], [3.832, 7.665, -0.903], [3.832, 2.555, -0.903], [3.832, 5.11, -0.903], [1.278, 7.665, -0.903], [1.278, 2.555, -0.903], [1.278, 5.11, -0.903], [0.0, 5.11, 0.0], [0.0, 0.0, 0.0], [0.0, 2.555, 0.0], [2.555, 5.11, 0.0], [2.555, 0.0, 0.0], [2.555, 2.555, 0.0], [0.0, 6.387, 0.903], [0.0, 1.278, 0.903], [0.0, 3.832, 0.903], [2.555, 6.387, 0.903], [2.555, 1.278, 0.903], [2.555, 3.832, 0.903], [1.278, 3.832, 1.807], [1.278, 6.387, 1.807], [1.278, 1.278, 1.807], [3.832, 3.832, 1.807], [3.832, 6.387, 1.807], [3.832, 1.278, 1.807], [1.278, 5.11, 2.71], [1.278, 7.665, 2.71], [1.278, 2.555, 2.71], [3.832, 5.11, 2.71], [3.832, 7.665, 2.71], [3.832, 2.555, 2.71], [2.56, 2.554, 3.609], [2.551, 5.115, 3.601], [2.553, 0.004, 3.609], [-0.004, 2.557, 3.604], [0.006, 5.116, 3.604], [0.003, 0.0, 3.604], [2.555, 3.84, 4.504], [5.112, 3.836, 4.504], [2.56, 6.39, 4.512], [2.559, 1.275, 4.517], [-0.0, 1.276, 4.509], [5.114, 6.393, 4.51], [1.278, 3.838, 5.389], [1.281, 6.391, 5.404], [3.834, 3.834, 5.394], [3.837, 1.276, 5.405], [1.28, 1.275, 5.404], [3.841, 6.385, 5.401], [1.269, 5.116, 6.3], [1.268, 2.555, 6.292], [3.832, 2.549, 6.297], [3.836, 5.116, 6.299], [1.303, 7.665, 6.33], [3.858, -0.004, 6.322], [2.548, 5.062, 7.179], [2.542, 2.594, 7.178], [5.103, 5.058, 7.191], [5.103, 2.599, 7.189], [2.592, 7.657, 7.216], [0.032, 7.66, 7.218], [2.468, 3.828, 8.05], [5.046, 3.829, 8.08], [2.606, 1.285, 8.138], [2.606, 6.368, 8.147], [0.045, 6.367, 8.151], [0.042, 1.287, 8.148], [3.884, 1.533, 9.007], [3.887, 6.118, 9.008], [1.339, 6.129, 9.001], [1.34, 1.52, 8.998], [3.669, 3.82, 9.5], [1.144, 3.824, 9.629], [0.105, 7.655, 10.03], [2.661, 7.652, 10.045], [4.791, 3.82, 11.023], [1.828, 1.943, 11.059], [1.832, 5.698, 11.06], [4.345, 5.684, 11.084], [4.338, 1.956, 11.085], [0.928, 7.654, 12.256], [3.495, 7.653, 12.262], [0.935, 3.823, 12.357], [3.393, 3.821, 12.394], [0.129, 1.886, 13.48], [0.128, 5.755, 13.482], [2.678, 1.905, 13.454], [2.676, 5.737, 13.456], [4.382, 7.65, 14.61], [4.372, 3.823, 14.633], [1.838, 7.651, 14.616], [1.809, 3.823, 14.684], [3.538, 5.738, 15.793], [3.543, 1.902, 15.779], [0.982, 5.737, 15.788], [0.985, 1.904, 15.77], [2.689, 3.832, 16.946], [2.696, 7.642, 16.927], [0.129, 3.83, 16.967], [0.141, 7.643, 16.944], [1.854, 1.913, 18.068], [1.839, 5.732, 18.146], [4.415, 1.905, 18.05], [4.406, 5.733, 18.137]]}, "structure_relaxed_in_r2scan": {"lattice_angstrom": [[5.11, 0.0, 0.0], [0.0, 7.665, 0.0], [0.285, -0.393, 31.416]], "species": ["Cr", "Cr", "Cr", "Cr", "Cr", "Cr", "Cr", "Cr", "Cr", "Cr", "Cr", "Cr", "B", "B", "B", "N", "N", "N", "N", "N", "N", "B", "B", "B", "B", "B", "B", "N", "N", "N", "N", "N", "N", "B", "B", "B", "B", "B", "B", "N", "N", "N", "N", "N", "N", "B", "B", "B", "B", "B", "B", "N", "N", "N", "N", "N", "N", "B", "B", "B", "B", "B", "B", "N", "N", "N", "N", "N", "N", "B", "B", "B", "B", "B", "B", "N", "N", "N", "N", "N", "N", "B", "B", "B", "B", "B", "B", "N", "N", "N", "N", "N", "N", "B", "B", "B", "B", "B", "B", "N", "N", "N", "N", "N", "N", "B", "B", "B", "B", "B", "B", "N", "N", "N", "N", "N", "N", "B", "B", "B", "B", "B", "B", "N", "N", "N", "N", "N", "N", "B", "B", "B", "B", "Cr", "Cr", "Cr", "Cr", "N", "Cr", "Cr", "Cr", "Cr", "Cr", "Cr", "Cr", "Cr", "Cr", "Cr", "Cr", "Cr", "Cr", "Cr", "Cr", "Cr", "Cr", "Cr", "Cr", "Cr", "Cr", "Cr", "Cr", "Cr", "Cr", "Cr", "Cr", "Cr"], "cartesian_positions_angstrom": [[0.781, 0.355, -12.179], [3.276, 0.363, -12.17], [0.745, 4.223, -12.136], [3.297, 4.27, -12.088], [2.493, 2.343, -11.105], [5.013, 2.241, -11.104], [5.124, 6.158, -10.942], [2.435, 6.121, -10.878], [4.158, 0.308, -10.07], [4.169, 4.135, -9.688], [1.204, 3.927, -9.624], [1.33, 1.233, -9.571], [3.674, 2.117, -9.396], [1.428, 6.35, -8.952], [3.64, 6.291, -8.949], [1.268, 2.564, -8.167], [3.849, 7.575, -8.146], [3.819, 2.65, -8.11], [1.306, 7.592, -8.104], [1.269, 5.152, -8.07], [3.815, 5.141, -8.063], [5.112, 2.564, -7.271], [2.536, 2.591, -7.26], [2.572, 0.005, -7.239], [0.012, 7.644, -7.248], [0.004, 5.12, -7.191], [2.541, 5.089, -7.183], [5.112, 1.275, -6.347], [2.568, 1.285, -6.345], [5.11, 3.83, -6.32], [2.54, 3.83, -6.302], [2.566, 6.391, -6.296], [0.004, 6.392, -6.293], [3.839, 1.282, -5.434], [1.283, 1.278, -5.437], [3.832, 3.827, -5.417], [1.269, 3.834, -5.412], [1.284, 6.39, -5.409], [3.837, 6.389, -5.406], [1.274, 2.554, -4.52], [3.835, 2.555, -4.515], [3.834, 5.107, -4.508], [1.28, 0.003, -4.515], [3.834, 0.005, -4.513], [1.277, 5.111, -4.504], [2.557, 0.005, -3.616], [2.553, 2.552, -3.618], [2.556, 5.108, -3.612], [5.112, 0.005, -3.616], [5.112, 2.552, -3.616], [5.11, 5.109, -3.611], [2.555, 1.278, -2.71], [2.555, 3.832, -2.71], [2.555, 6.387, -2.71], [5.11, 1.278, -2.71], [5.11, 3.832, -2.71], [5.11, 6.387, -2.71], [3.832, 6.387, -1.807], [3.832, 1.278, -1.807], [3.832, 3.832, -1.807], [1.278, 6.387, -1.807], [1.278, 1.278, -1.807], [1.278, 3.832, -1.807], [3.832, 7.665, -0.903], [3.832, 2.555, -0.903], [3.832, 5.11, -0.903], [1.278, 7.665, -0.903], [1.278, 2.555, -0.903], [1.278, 5.11, -0.903], [0.0, 5.11, 0.0], [0.0, 0.0, 0.0], [0.0, 2.555, 0.0], [2.555, 5.11, 0.0], [2.555, 0.0, 0.0], [2.555, 2.555, 0.0], [0.0, 6.387, 0.903], [0.0, 1.278, 0.903], [0.0, 3.832, 0.903], [2.555, 6.387, 0.903], [2.555, 1.278, 0.903], [2.555, 3.832, 0.903], [1.278, 3.832, 1.807], [1.278, 6.387, 1.807], [1.278, 1.278, 1.807], [3.832, 3.832, 1.807], [3.832, 6.387, 1.807], [3.832, 1.278, 1.807], [1.278, 5.11, 2.71], [1.278, 7.665, 2.71], [1.278, 2.555, 2.71], [3.832, 5.11, 2.71], [3.832, 7.665, 2.71], [3.832, 2.555, 2.71], [2.556, 2.56, 3.609], [2.556, 5.112, 3.609], [2.555, 0.007, 3.608], [-0.0, 2.557, 3.608], [-0.0, 5.111, 3.608], [-0.0, 0.004, 3.608], [2.548, 3.836, 4.513], [5.106, 3.834, 4.511], [2.546, 6.395, 4.511], [2.559, 1.282, 4.515], [0.005, 1.279, 4.514], [5.11, 6.393, 4.511], [1.27, 3.835, 5.408], [1.272, 6.386, 5.415], [3.828, 3.837, 5.406], [3.839, 1.288, 5.413], [1.281, 1.283, 5.413], [3.83, 6.384, 5.405], [1.265, 5.115, 6.313], [1.265, 2.553, 6.311], [3.826, 2.561, 6.315], [3.824, 5.115, 6.314], [1.288, 7.668, 6.333], [3.847, 0.0, 6.321], [2.538, 5.061, 7.211], [2.538, 2.605, 7.209], [5.097, 5.056, 7.228], [5.099, 2.61, 7.228], [2.58, 7.669, 7.212], [0.015, 7.665, 7.22], [2.476, 3.832, 8.076], [5.055, 3.833, 8.121], [2.578, 1.283, 8.14], [2.578, 6.388, 8.137], [0.026, 6.379, 8.145], [0.027, 1.285, 8.145], [3.862, 1.52, 9.007], [3.861, 6.145, 9.006], [1.312, 6.182, 9.0], [1.313, 1.484, 9.0], [3.642, 3.836, 9.567], [1.241, 3.832, 9.615], [0.069, 7.667, 10.096], [2.634, 7.664, 10.054], [4.83, 3.831, 10.997], [1.89, 1.95, 11.038], [1.889, 5.718, 11.04], [4.384, 5.72, 11.092], [4.384, 1.94, 11.093], [0.954, 7.664, 12.261], [3.516, 7.666, 12.296], [0.949, 3.832, 12.351], [3.43, 3.833, 12.396], [0.171, 1.902, 13.469], [0.168, 5.766, 13.47], [2.698, 1.912, 13.433], [2.697, 5.751, 13.436], [4.412, 7.662, 14.621], [4.408, 3.836, 14.63], [1.858, 7.661, 14.649], [1.848, 3.837, 14.68], [3.583, 5.752, 15.781], [3.586, 1.916, 15.771], [1.029, 5.748, 15.776], [1.027, 1.914, 15.762], [2.713, 3.835, 16.939], [2.717, 7.658, 16.925], [0.146, 3.838, 16.972], [0.161, 7.661, 16.963], [1.885, 1.928, 18.068], [1.878, 5.737, 18.098], [4.44, 1.914, 18.046], [4.425, 5.736, 18.105]]}}], "run_times": ["structure search with the learned potential PET-MAD, 3 runs (131 to 207 atoms): 782 to 1,415 s each on 16 vCPUs (AMD EPYC, Intel Xeon).", "r²SCAN relaxation in our DFT code, 2 runs (166 to 207 atoms): 509 to 512 s each on 16 vCPUs (AMD EPYC, Intel Xeon).", "r²SCAN single point in our DFT code (207 atoms): 1,073 s on 16 vCPUs (AMD EPYC).", "r²SCAN single point in our DFT code (166 atoms): 148 s on 16 vCPUs (AMD EPYC)."]}